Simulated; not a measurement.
{"formula": "Ba2Rh2In", "space_group": "Immm", "property": "orbital make-up of the electronic states", "method": {"name": "r²SCAN, with Löwdin's projections of the states", "program": "our DFT code", "known_error": "In our tests on 61 crystals, our DFT code and VASP agreed within 0.05 eV on a centre and 1 point on a share nine times in ten, but another choice of orbitals often changes a share by 10 to 60% of itself, and typically moves a centre by 0.1 eV, or by 0.3 for an early metal's d and 0.7 for a metal's p."}, "notes": ["Our DFT code projects the states on free atoms' orbitals, made orthogonal by Löwdin's method, and our own script averages over energy, so counts and shares are approximate.", "A shell's centre is the mean energy of the middle 80% of its filled states, over all its element's atoms, and its marks are the means around their 10% and 90% points. Its count includes its share of the bonds, so a formally empty shell has one too.", "Energies are from the Fermi level, and states are counted down to −12 eV, or −17 for Ba 5p, In 5s and In 5p. A shell may have gaps between its marks, so its centre is a mean and needn't be a level. Weight in a distant band can pull a mark far out, and the centre too.", "Densities of states are of both spins, and are converged to about 5%, except beside narrow peaks and in dips. Those at the Fermi level are averaged over about 0.1 eV, so beside a steep edge they take in its tail.", "The rest of the states lies in shells that aren't named, such as most elements' outer s, or in no orbital, as between the atoms. Most metals' empty p shells aren't projected on, so their neighbours' counts and shares take in part of that weight.", "The empty d shell of Ba is projected on for the shares, and not for the counts.", "The d shell of Ba is wide enough to take in part of the neighbours' states, so its weight at the Fermi level can be too high.", "These states are calculated without spin–orbit coupling, which would split Ba 5p and In 5p."], "values": {"filled_shells": {"Ba 5p": {"electrons_per_atom": 5.9, "centre_eV": -13.69, "lower_mark_eV": -14.2, "upper_mark_eV": -13.3}, "Rh 4d": {"electrons_per_atom": 8.7, "centre_eV": -1.8, "lower_mark_eV": -2.8, "upper_mark_eV": -0.8}, "In 5s": {"electrons_per_atom": 1.5, "centre_eV": -5.76, "lower_mark_eV": -6.4, "upper_mark_eV": -2.3}, "In 5p": {"electrons_per_atom": 2.2, "centre_eV": -2.3, "lower_mark_eV": -5.8, "upper_mark_eV": -0.6}}, "states_at_the_fermi_level_per_eV_per_atom": 0.57, "mean_states_per_eV_per_atom_in_ranges_from_the_fermi_level": {"−1.5 to 0 eV": 1.02, "−0.3 to 0 eV": 0.49, "0 to 0.3 eV": 0.68, "0 to 1.5 eV": 0.73}, "shares_at_the_fermi_level_percent": {"Rh 4d": 36, "Ba 5d": 29, "In 5p": 18, "In 5s": 2, "the rest": 15}, "states_at_the_fermi_level_per_eV_per_atom_of_its_element": {"Ba 5d": 0.42, "Rh 4d": 0.51, "In 5s": 0.068, "In 5p": 0.51}}, "structure": {"cell": {"a": 4.366, "b": 6.097, "c": 10.071}, "sites": [["Ba", "4i", 0, 0, 0.3025], ["Rh", "4g", 0, 0.2764, 0], ["In", "2b", 0, 0.5, 0.5]], "relaxed_in": "r²SCAN", "starting_structure": "a calculated one from the Alexandria database"}, "ground_state": {"method": "r²SCAN", "program": "our DFT code", "energy_above_hull_meV_per_atom": 32, "magnetic_order": "none"}, "notes_on_the_results": {"notes": ["Within 1.5 eV of the Fermi level the density of states, per eV and atom and averaged over about 0.1 eV, is highest (2.54) at the lower end of that range. Within 1.5 eV of the Fermi level it is lowest (0.39) at −0.30 eV.", "The remaining notes are on the crystal's structure and ground state.", "The crystal lies 32 meV per atom above another structure of this formula, one from OQMD in space group C2/c."]}, "run_times": {"this_property": ["Our DFT code, r²SCAN single point with density of states, 2 runs (5 atoms, 9×9×9 k-mesh, 16×16×16 k-mesh for the density of states): 17 to 23 s each on 16 vCPUs (AMD EPYC).", "Of these, the runs added for the analysis of the shells (methods run: r²SCAN) used 6.1 vCPU-minutes.", "Of these, the runs added for the analysis of the Fermi level (methods run: r²SCAN) used 4.5 vCPU-minutes.", "A calculation may also rest on runs that weren't added for it."]}}